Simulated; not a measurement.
{"formula": "ErPdSi", "space_group": "Pmmn", "property": "Bader charges", "method": {"name": "r²SCAN, with Bader's analysis of the density", "program": "our DFT code", "known_error": "In our tests on ten compounds of lanthanides with 4f in the core, our DFT code's charge on the lanthanide was 0.03 to 0.08 e higher than VASP's, and no other element's differed by more."}, "notes": ["Sites are numbered by element in the order of the structure's list, and are given only where an element's atoms differ by 0.05 e or more.", "A Bader charge is not an oxidation state: in a salt it's usually smaller, and in an alloy it also counts how the atoms share the space.", "Our own script averages the atoms' charges, and gives any maximum of the density on a bond between two like atoms of a non-metal or metalloid to those atoms.", "Electrons between the atoms, as in an electride, count as an atom's unless the density has a maximum there.", "The remaining notes are on the crystal's structure and ground state.", "Er is calculated as trivalent, with its 4f electrons held in the core, so their moment and levels are left out. Its PAW file is pslibrary's, regenerated with an added f projector that was set by agreement with VASP."], "structure": {"origin_choice": 2, "cell": {"a": 4.292, "b": 13.775, "c": 7.39}, "sites": [["Er", "2a", 0.25, 0.25, 0.1996], ["Er", "2b", 0.25, 0.75, 0.2087], ["Er", "4e", 0.25, 0.0018, 0.2893], ["Pd", "4e", 0.25, 0.1412, 0.5757], ["Pd", "4e", 0.25, 0.594, 0.9185], ["Si", "4e", 0.25, 0.1047, 0.9074], ["Si", "4e", 0.25, 0.657, 0.5915]], "relaxed_in": "r²SCAN", "starting_structure": "a calculated one from the Materials Project"}, "values": {"mean_charges_e": {"Er": 1.65, "Pd": -1.15, "Si": -0.5}, "charges_of_unlike_sites_e": {"Er1": 1.6, "Er2": 1.66, "Er3": 1.66, "Si1": -0.56, "Si2": -0.43}, "mean_basin_volumes_Å3": {"Er": 15.1, "Pd": 21.2, "Si": 18.3}}, "ground_state": {"method": "r²SCAN", "program": "our DFT code", "energy_above_hull_meV_per_atom": 0, "magnetic_order_without_4f_moments": "none"}, "run_times": {"this_property": ["Our DFT code, r²SCAN single point with Bader charges (24 atoms, 216 k-points): 35 s on 16 vCPUs (AMD EPYC)."]}}